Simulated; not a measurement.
{"formula": "CuInTe2", "space_group": "I-42d", "property": "point defect", "of": {"defect": "V on Cu's site"}, "method": {"name": "DD-RSH-CAM supercell at one k-point, with the atoms held where r²SCAN+rVV10 left them after a search in PBEsol, and corrected for its size", "program": "VASP 6.6.1, with our DFT code for the band gap and the permittivities, and pydefect 0.10.1 for the correction", "known_error": "Only four levels of V to Ni in semiconductors were checked, which were 0.5 eV from measured ones on average and up to 1.2."}, "notes": ["Those differ slightly, which adds to the error of any difference between the runs, and can by itself fail a check.", "VASP then ran DD-RSH-CAM on four of the defect's structures and on the perfect cell, with the atoms held. Those are the states that were stable in r²SCAN or might become so, and the hybrid hasn't tested any other charge. The valence-band top is the perfect cell's highest level, moved by r²SCAN's step from its k-point to the true top, and the gap of 1.3 eV is DD-RSH-CAM's by our DFT code. These values leave out spin–orbit coupling, which narrows the ground state's gap by 0.18 eV. DD-RSH-CAM's share of exact exchange falls from 100% at short range to 8% at long range, which is the inverse of the crystal's electronic permittivity, and is half way between at 0.4 Å. In our tests DD-RSH-CAM gives Cu₂O its measured gap, but makes those of CuCl, CuBr and CuI 0.5 to 0.8 eV too wide.", "Where V has a partly filled d or f shell, its levels are less sure, since its structures and spins are r²SCAN's, and a hybrid too can misplace such a shell.", "Only the nearest neighbours are listed, so longer bonds may be left out.", "The remaining notes are on the crystal's structure and ground state.", "The ground state's two gaps alone don't show whether spin–orbit coupling has inverted the bands.", "r²SCAN+rVV10 puts Cu's and Ag's filled d levels too high, so such a compound's gap is typically 0.6 to 1.1 eV too narrow, and can close.", "With spin–orbit coupling a gap in r²SCAN+rVV10 is usually too narrow, unless the bands are inverted, so it needn't be nearer the real one than the gap without."], "caution": "Some of these results are doubtful; see the notes after them.", "structure": {"cell": {"a": 6.197, "c": 12.416}, "sites": [["Cu", "4a", 0, 0, 0], ["In", "4b", 0, 0, 0.5], ["Te", "8d", 0.2157, 0.25, 0.125]], "relaxed_in": "r²SCAN+rVV10", "starting_structure": "a measured one from the Crystallography Open Database"}, "values": {"host_band_gap_eV": 1.34, "stable_charges": [1, 0], "further_charges_may_be_stable": true, "transition_levels": [{"charges": "+1/0", "above_valence_band_eV": null, "below_conduction_band_eV": null}]}, "ground_state": {"method": "r²SCAN+rVV10", "program": "our DFT code", "energy_above_hull_meV_per_atom": 0, "magnetic_order": "none"}, "notes_on_the_results": {"notes": ["Charges from +4 to −2 were calculated, in a supercell of 48 atoms whose images lie 11.6 Å apart. There, at one mean-value k-point, away from Γ, VASP relaxed 34 defect structures with PBEsol, and then, with r²SCAN+rVV10, the best at each charge that the defect held. A relaxation stops, often at its first step in the second functional, once it is predicted to gain under 4 meV more in the first or 8 meV in the second, and that gain is counted. One that runs out of steps may have up to 50 meV left. The size correction (after Kumagai and Oba) uses a static permittivity of 12.0 to 12.4 by axis, from our DFT code's perturbation theory with r²SCAN. That functional gives this crystal a direct gap of only 0.48 eV, so the permittivity is a rough one, from a coarse k-mesh that avoids the points of high symmetry.", "As the Fermi level rises through the gap, the defect's charge goes from +1 to 0. (+1/0) isn't settled: at a charge of 0, a further electron may well be held like the one before it, but this method can't show by how much. It isn't known whether the defect can turn negative.", "Counting from the valence-band top, the study from r²SCAN+rVV10's energies, in HSE06's gap of 1.0 eV, has (+2/+1) at 0.03 eV; (+1/0) at 0.92 eV. That puts (+2/+1) 1.00 eV and (+1/0) 0.10 eV below HSE06's conduction-band bottom.", "At a charge of +1, with three unpaired electrons and 94% of the atoms' spin on one V, it has 4 Te at 2.72 Å, where Cu had 4 Te at 2.57 Å.", "In DD-RSH-CAM some of the charge is in a band at a charge of −1, so that state is left out.", "These further numbers aren't settled. By DD-RSH-CAM's own states, at +2, +1, 0 and −1, (+1/0) lies 0.27 eV inside the conduction band."]}, "run_times": {"this_property": ["Our DFT code, r²SCAN DFPT permittivity and Born charges with their ground state (8 atoms, 144 k-points, further k-points of its own for the field's response): 92 s on 16 vCPUs (AMD EPYC).", "Our DFT code, RPA@r²SCAN dielectric matrix at one q-point with its ground state (8 atoms, 4 k-points, 995 empty bands, 150 eV screening cutoff): 25 s on 16 vCPUs (AMD EPYC).", "Our DFT code, DD-RSH-CAM single point (8 atoms, 75 k-points): 66 s on 16 vCPUs (AMD EPYC).", "Our DFT code, DD-RSH-CAM's screened stand-in single point with band energies (8 atoms, 75 k-points, bands at 1 k-point): 84 s on 16 vCPUs (AMD EPYC).", "Our DFT code, r²SCAN single point, 2 runs (8 atoms): 7 s (36 k-points) and 10 s (144 k-points) on 4 vCPUs (AMD EPYC).", "Our DFT code, r²SCAN single point with band energies, 3 runs (8 atoms): from 9 s (75 k-points, bands at 4 k-points) to 18 s (5×5×5 k-mesh, bands at 61 k-points) on 4 vCPUs (AMD EPYC), summing to 38 s.", "Our DFT code, HSE06 single point with band energies (8 atoms, 75 k-points, bands at 1 k-point): 62 s on 16 vCPUs (AMD EPYC).", "Our DFT code, r²SCAN DFPT permittivity and Born charges with their ground state (8 atoms, 32 k-points): 6.4 min on 4 vCPUs (AMD EPYC).", "Our DFT code, r²SCAN DFPT Γ-point phonons with their ground state (8 atoms, 32 k-points): 18 min on 4 vCPUs (AMD EPYC).", "pydefect, finite-size charge corrections, 37 runs: 2 to 3 s each on 4 vCPUs (AMD EPYC), summing to 80 s.", "Its runs, timed or not, include those on the perfect crystal, and the semilocal search for the defect's structures."]}}